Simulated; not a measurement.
{"formula": "Ba3BiFe2O8", "space_group": "P-3m1", "property": "dielectric response", "method": {"name": "r²SCAN+U (U = 2.5 eV on Fe) finite displacements for the vibrations and the Born charges, by forces and Berry phases, and HSE06 perturbation theory for the electronic permittivity, at 0 K, in its magnetic order", "program": "dft", "known_error": "In our tests of this method on magnetic insulators in which HSE06 gave a value, most of them with a U, the electronic permittivity was typically 5% from the measured one (12 crystals, whose mean errors reached 10%), and the static one typically 7% (15, many measured at room temperature, whose mean errors reached 21%)."}, "notes": ["Perturbation theory here doesn't take r²SCAN with spin, so the electronic permittivity is HSE06's, on the same structure.", "The indices and the reflectance, at normal incidence, hold well below the gap and above the vibrations, and the polarisability is by Clausius and Mossotti's relation. A single permittivity is a mean over directions, and the single index and the reflectance follow from the mean electronic permittivity. The principal indices are listed lowest first, and the birefringence is their spread.", "Tensors have x along a and y in the plane of a and b, and a Born tensor is that of the atom at its site's listed position, with a row for each direction of the field. An element's sites are numbered in the structure's order.", "The listed frequencies are harmonic, at Γ and transverse, with each degenerate set given once, and a negative one is imaginary. Stability away from Γ wasn't calculated.", "The values leave out spin–orbit coupling.", "The remaining notes are on the crystal's structure and ground state.", "In our tests on oxides, the gap in r²SCAN with a U missed measured ones by 0.5 eV on average, and was about as often too wide as too narrow.", "r²SCAN+U can choose the wrong magnetic order, or give one to a crystal that really has none."], "caution": "Some of these results are doubtful; see the notes after them.", "values": {"static_permittivity": null, "electronic_permittivity": 5.29, "ionic_permittivity": null, "refractive_index": 2.3, "principal_refractive_indices": [2.283, 2.283, 2.334], "birefringence": 0.051, "reflectance_below_the_gap": 0.155, "electronic_polarisability_Å3_per_formula_unit": 32.9, "static_permittivity_tensor": null, "electronic_permittivity_tensor": [[5.21, 0, 0], [0, 5.21, 0], [0, 0, 5.45]], "born_charges_e": [{"site": "Ba1", "mean": 2.75, "tensor": [[2.44, 0, 0], [0, 2.44, 0], [0, 0, 3.38]]}, {"site": "Ba2", "mean": 2.85, "tensor": [[2.53, 0, 0], [0, 2.53, 0], [0, 0, 3.49]]}, {"site": "Bi", "mean": 4.85, "tensor": [[5.18, 0, 0], [0, 5.18, 0], [0, 0, 4.2]]}, {"site": "Fe", "mean": 3.03, "tensor": [[2.73, 0, 0], [0, 2.73, 0], [0, 0, 3.63]]}, {"site": "O1", "mean": -2.83, "tensor": [[-1.56, 0, 0], [0, -1.56, 0], [0, 0, -5.36]]}, {"site": "O2", "mean": -2.29, "tensor": [[-2.9, 0.68, -0.8], [0.68, -2.11, 0.46], [-0.14, 0.08, -1.85]]}], "infrared_active_frequencies_cm-1": [-101, 72, 83, 98, 119, 155, 227, 234, 253, 283, 506, 586, 731], "permittivity_that_each_adds": null, "other_optical_frequencies_cm-1": [25, 50, 87, 93, 105, 145, 234, 258, 286, 342, 574, 647, 724], "highest_polar_longitudinal_frequency_cm-1": 832}, "structure": {"cell": {"a": 5.978, "c": 7.561}, "sites": [["Ba", "1a", 0, 0, 0], ["Ba", "2d", "1/3", "2/3", 0.3421], ["Bi", "1b", 0, 0, 0.5], ["Fe", "2d", "1/3", "2/3", 0.7898], ["O", "2d", "1/3", "2/3", 0.0252], ["O", "6i", 0.1686, 0.8314, 0.6829]], "relaxed_in": "r²SCAN+U (U = 2.5 eV on Fe)", "starting_structure": "a calculated one from the Alexandria database"}, "ground_state": {"method": "r²SCAN+U", "program": "dft", "energy_above_hull_meV_per_atom": 74, "magnetic_order": "antiferromagnetic"}, "notes_on_the_results": {"notes": ["The static permittivity is too unsure to count as a result. A vibration at Γ is imaginary, at 101i cm⁻¹, so in r²SCAN+U the crystal would distort, unless zero-point motion or heat holds it. The ions' response holds only at a minimum. Moving the atoms along the vibration at 101i cm⁻¹ would lower the space group to Cm or C2, or further, depending on how its components are combined. From the electrons and the real vibrations alone, the static permittivity would be 19.2 in the plane of a and b and 21.4 along c, with a mean of 19.9. That leaves out a polar vibration that came out imaginary or at zero, so a real crystal's value may be far higher for a field along that vibration's dipole.", "The lowest optical vibration's kinetic energy is 75% O and 25% Ba, and the highest one's 86% O and 14% Fe.", "By site, the lowest vibration's kinetic energy is 69% O1 and 25% Ba1.", "Where the gap without exact exchange is narrow or closed, as it is here, HSE06's electronic permittivity can be far off.", "The structure's symmetry forbids piezoelectricity.", "For comparison, the crystal was relaxed again and calculated wholly in PBEsol, with a U of 3.5 eV on Fe. Its volume there is 1.9% smaller. Its gap on the k-mesh is then 0.82 eV. That gives a mean electronic permittivity of 7.06 and no firm static one, with the lowest vibration at 104i cm⁻¹. That relaxation, and any run in PBEsol with phonons or Berry phases, count in this record's times, but not in its values."]}, "run_times": {"this_property": ["r²SCAN+U finite-difference Γ-point phonons with their ground state (28 atoms, 54 k-points, spin-polarised): 13 min on 16 vCPUs (Intel Xeon).", "r²SCAN+U single point with Berry-phase polarisation, 13 runs (28 atoms, 147 k-points, spin-polarised): 25 s to 2.8 min each on 16 vCPUs (Intel Xeon), summing to 20 min.", "HSE06 single point (28 atoms, 36 k-points, spin-polarised): 86 s on 16 vCPUs (Intel Xeon).", "HSE06 DFPT permittivity and Born charges with their ground state (28 atoms, 36 k-points, further k-points of its own for the field's response, spin-polarised): 17 min on 32 vCPUs (Intel Xeon).", "PBEsol+U single point (28 atoms, 36 k-points, spin-polarised): 28 s on 4 vCPUs (Intel Xeon).", "PBEsol+U single point, 2 runs (28 atoms, spin-polarised): 20 s (144 k-points) and 24 s (192 k-points) on 16 vCPUs (AMD EPYC).", "PBEsol+U relaxation (28 atoms, 50 k-points, spin-polarised, 5 steps): 15 s on 16 vCPUs (AMD EPYC).", "PBEsol+U single point with band energies, 2 runs (28 atoms, 144 k-points, spin-polarised): 18 s (bands at 13 k-points) and 31 s (bands at 52 k-points) on 16 vCPUs.", "PBEsol+U DFPT Γ-point phonons, permittivity and Born charges with their ground state (28 atoms, 54 k-points, further k-points of its own for the field's response, spin-polarised): 5.8 min on 16 vCPUs (Intel Xeon).", "Together these used 21 vCPU-hours."]}}